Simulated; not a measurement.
{"formula": "K3Sc2US6", "space_group": "C2/m", "property": "effective masses", "method": {"name": "r²SCAN without spin–orbit coupling or phonons, as the bare bands' conductivity masses, averaged over each edge's carriers at 300 K", "program": "The DFT code and BoltzTraP2 26.3.1", "known_error": "We have no test on magnets or on bands as narrow as its holes', whose masses depend strongly on the functional, and whose real carriers often hop as small polarons."}, "notes": ["A carrier's mass is the harmonic mean over directions.", "The distance to the next band is the least at one k-point, among the states within 0.1 eV of the edge.", "The masses are averaged over magnetic domains.", "The moments are held in their order, which a real crystal may have lost at 300 K. Another order, even of nearly the same energy, can halve or double a heavy mass.", "Values are capped at 50 mₑ. A heavier mass is only rough, and the interpolation's noise can make it far too light.", "In reality an actinide's 5f bands are much changed by spin–orbit coupling and by correlation, which are left out, so the figures for any edge that is made of them are only a rough guide.", "The remaining notes are on the crystal's structure and ground state.", "A partly filled 5f shell has several states in r²SCAN, and a calculation can end in one that is up to 0.1 eV per atom above the lowest, with another gap and another ranking of the magnetic orders.", "The ground state's moments on uranium are the spins alone, without the orbital moments that spin–orbit coupling brings. The real moments on uranium, and their order, may be quite different, or they may vanish.", "r²SCAN puts the filled 5f levels of uranium too high and the empty ones too low, so the real gap may be much wider than r²SCAN's.", "r²SCAN can choose the wrong magnetic order, or give one to a crystal that really has none."], "caution": "Some of these results are doubtful; see the notes after them.", "values": {"electron_mass_mₑ": 0.71, "electron_masses_by_direction_mₑ": {"along b": 0.58, "at 6° from a": 0.65, "at 6° from the normal to the ab plane": 1.1}, "electron_density_of_states_mass_mₑ": 1.5, "effective_density_of_conduction_states_at_300_K_per_cm3": 4.6e+19, "distance_to_the_next_conduction_band_of_its_spin_eV": 0.13, "hole_mass_mₑ": 16, "hole_masses_by_direction_mₑ": {"along b": 9.6, "along a": 13, "normal to the ab plane": "over 50"}, "hole_density_of_states_mass_mₑ": 14, "effective_density_of_valence_states_at_300_K_per_cm3": 1.3e+21, "distance_to_the_next_valence_band_of_its_spin_eV": 0.0}, "structure": {"cell": {"a": 6.829, "b": 11.827, "c": 7.648, "beta": 107.36}, "sites": [["K", "2a", 0, 0, 0], ["K", "4g", 0, 0.3357, 0], ["Sc", "4h", 0, 0.167, 0.5], ["U", "2d", 0, 0.5, 0.5], ["S", "4i", 0.2146, 0, 0.697], ["S", "8j", 0.2417, 0.3245, 0.6977]], "relaxed_in": "r²SCAN", "starting_structure": "a calculated one from the Alexandria database"}, "ground_state": {"method": "r²SCAN", "program": "dft", "energy_above_hull_meV_per_atom": 14, "magnetic_order": "antiferromagnetic"}, "notes_on_the_results": {"notes": ["Holes: 9.63 mₑ along b, 13.0 along a and 250 normal to the ab plane, with a harmonic mean of 16.2. Their density-of-states mass, with all bands and valleys, is 13.9 mₑ. At the edge's own wavevector, the next band of its spin lies 0.09 eV lower. Among the states within 0.1 eV of the edge, that vertical distance falls to zero.", "The gap of these bands, 0.26 eV, is well under HSE06's, 1.02, so their edges may be other states than the real ones, or have other shapes.", "The magnetic cell is twice as large as the crystal's primitive cell. That folds the bands, so the next band can be the same one, brought from another wavevector."]}, "run_times": {"this_property": ["r²SCAN single point with band energies, 7 runs (24 atoms, 180 k-points, spin-polarised): from 2.2 min (bands at 46 k-points) to 8.5 min (bands at 128 k-points) on 16 vCPUs (Intel Xeon), summing to 35 min.", "BoltzTraP2, band interpolation and Boltzmann transport (24 atoms, 14 bands, 691 irreducible k-points): 31 s on 4 vCPUs (AMD EPYC).", "Together these used 9.5 vCPU-hours."]}}